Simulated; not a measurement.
{"formula": "Sc8Ge3Te4S", "space_group": "R-3m", "property": "relaxed structure and formation energy", "method": {"name": "r²SCAN", "program": "dft", "known_error": "On compounds other than oxides and halides in our tests, it missed measured formation enthalpies by 0.06 eV per atom and volumes by 1.6% on average. Its competing phases and elements may have used any of our builds. Put on one zero, their energies agreed within 0.13 meV per atom in nine of ten, but about one magnetic run in fifty ended in another state."}, "notes": ["A learned potential took the relaxation's first steps, and DFT finished it. No distortion of lower symmetry was looked for, except any that an order of spins or orbitals brings, so the crystal may be unstable against one.", "The values with spin–orbit coupling rest on a further run, with no atom moved. All the others leave it out.", "The hull is built from a list of measured and predicted phases of these elements, in the same method. Most of those were relaxed by a learned potential and then loosely by DFT, which in a few left the potential's cell as it was.", "In our tests the cohesive energies of 22 transition metals missed by 0.4 eV per atom on average, and a compound carries its elements' errors in proportion.", "The states at the Fermi level are averaged over about 0.1 eV.", "A label such as Sc1 counts that element's sites, in the structure's order.", "The formation energy is relative to hcp Sc (ferromagnetic in r²SCAN, unlike the real metal; the moments lower that metal by about 40 meV per Sc atom), diamond Ge, trigonal Te and orthorhombic S₈.", "Our list of phases has no other structure of this formula, so none was compared."], "structure": {"cell": {"a": 7.964, "c": 19.987}, "sites": [["Sc", "6c", 0, 0, 0.2394], ["Sc", "18h", 0.1653, 0.8347, 0.0954], ["Ge", "9d", 0.5, 0, 0.5], ["Te", "3a", 0, 0, 0], ["Te", "9e", 0.5, 0, 0], ["S", "3b", 0, 0, 0.5]], "relaxed_in": "r²SCAN", "before_relaxation": {"source": "a calculated one from the Alexandria database", "space_group": "R-3m", "cell": {"a": 7.963, "c": 20.03}, "sites": [["Sc", "6c", 0, 0, 0.2398], ["Sc", "18h", 0.1661, 0.8339, 0.0952], ["Ge", "9d", 0.5, 0, 0.5], ["Te", "3a", 0, 0, 0], ["Te", "9e", 0.5, 0, 0], ["S", "3b", 0, 0, 0.5]]}}, "values": {"formation_energy_eV_per_atom": -1.333, "energy_above_hull_meV_per_atom": 10, "cohesive_energy_eV_per_atom": 4.83, "band_gap_eV": 0.0, "states_at_fermi_level_per_eV_per_atom": 0.33, "unenhanced_sommerfeld_coefficient_mJ_per_K2_per_mol_of_atoms": 0.78, "density_g_per_cm3": 5.08, "volume_Å3_per_atom": 22.87, "magnetic_order": "none", "formation_energy_with_spin_orbit_eV_per_atom": -1.328, "band_gap_with_spin_orbit_eV": 0.0, "states_at_fermi_level_with_spin_orbit_per_eV_per_atom": 0.33, "dimensions_of_bonding": 3, "is_polar": false, "nearest_neighbours_Å": {"Sc–Ge": 2.7, "Sc–S": 2.72, "Sc–Te": 2.97}, "neighbours": {"Sc1": "3 Ge at 2.72 Å and 3 Te at 2.97 Å", "Sc2": "2 Ge at 2.70 Å, 1 S at 2.72 Å, 3 Te (1 at 2.97 and 2 at 2.99 Å) and 3 Sc at 3.67 Å", "Ge": "6 Sc (4 at 2.70 and 2 at 2.72 Å) [octahedron, angles 85 to 95°]", "Te1": "6 Sc at 2.97 Å [TeSc₆ octahedron, angles 83 to 97°]", "Te2": "6 Sc (2 at 2.97 and 4 at 2.99 Å) [TeSc₆ octahedron, angles 84 to 96°]", "S": "6 Sc at 2.72 Å [SSc₆ octahedron, angles 85 to 95°]"}, "shortest_distances_of_other_pairs_Å": {"Ge–Ge": 3.98}, "lowest_mixture_of_other_formulas": [{"formula": "Sc2GeTe", "space_group": "P6_3/mmc", "share_of_atoms": 0.75, "formation_energy_eV_per_atom": -1.204, "structure_is_by_analogy": true}, {"formula": "Sc2TeS", "space_group": "P6_3/mmc", "share_of_atoms": 0.25, "formation_energy_eV_per_atom": -1.759, "structure_is_by_analogy": true}], "energy_above_that_mixture_meV_per_atom": 10}, "notes_on_the_results": {"notes": ["Through its 3 Te, Sc1 shares edges with 3 Sc, and corners with 9 Sc (Sc–Te–Sc 84 to 180°). Through its 3 Te and 1 S, Sc2 shares edges with 5 Sc, and corners with 10 Sc (Sc–S/Te–Sc 83 to 180°). That count leaves out Ge.", "No lower state came from starting with parallel spins."]}, "run_times": {"relaxation_and_ground_state": ["The learned potential PET-MAD, first guess at the structure, which DFT may not use (16 atoms): 11 s on 4 vCPUs (Intel Xeon).", "r²SCAN single point, 2 runs (16 atoms): 14 s (3×3×3 k-mesh, spin-polarised) and 16 s (108 k-points, light settings) on 4 vCPUs (AMD EPYC).", "r²SCAN single point, 3 runs (16 atoms): from 8 s (108 k-points, spin-polarised, light settings) to 32 s (700 k-points) on 16 vCPUs (AMD EPYC), summing to 50 s.", "r²SCAN relaxation (16 atoms, 5×5×5 k-mesh, 4 steps): 11 s on 16 vCPUs (AMD EPYC).", "r²SCAN single point with band energies (16 atoms, 5×5×5 k-mesh, bands at 90 k-points): 16 s on 16 vCPUs (AMD EPYC).", "r²SCAN single point with density of states (16 atoms, 4×4×4 k-mesh, 8×8×8 k-mesh for the density of states): 13 s on 16 vCPUs (AMD EPYC).", "r²SCAN+SOC single point with density of states (16 atoms, 4×4×4 k-mesh, 8×8×8 k-mesh for the density of states): 43 s on 16 vCPUs (AMD EPYC).", "Together these used 38 vCPU-minutes."]}}